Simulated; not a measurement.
{"formula": "LaAcN2", "space_group": "R-3m", "property": "electric field gradients and quadrupole couplings", "method": {"name": "r²SCAN", "program": "dft", "known_error": "In our tests on 74 crystals, 83 quadrupole couplings of various elements lay typically 10% from the measured ones, and within 25% four times in five, though small ones can be far off."}, "notes": ["The gradients are for atoms at rest. Vzz is the tensor's principal value of largest size. A coupling is the size of eQVzz/h, for the isotope's tabulated quadrupole moment Q (Stone, IAEA, INDC(NDS)-0833, 2021).", "We haven't compared a gradient at Ac with measurement, so the known error doesn't cover it.", "The values leave out spin–orbit coupling.", "The remaining notes are on the crystal's structure and ground state.", "With spin–orbit coupling a gap in r²SCAN is usually too narrow, so it needn't be nearer the real one than the gap without."], "caution": "The crystal's structure or ground state is in some doubt; see the notes after the results.", "structure": {"cell": {"a": 3.831, "c": 18.791}, "sites": [["La", "3a", 0, 0, 0], ["Ac", "3b", 0, 0, 0.5], ["N", "6c", 0, 0, 0.2529]], "relaxed_in": "r²SCAN", "starting_structure": "a calculated one from the Alexandria database"}, "values": {"sites": {"La": {"Vzz_1e21_V_per_m2": 3.02, "asymmetry": 0.0, "isotope": "139La", "quadrupole_coupling_size_MHz": 15.1, "highest_NQR_line_MHz": 3.23}, "Ac": {"Vzz_1e21_V_per_m2": -8.8, "asymmetry": 0.0}, "N": {"Vzz_1e21_V_per_m2": 0.008, "asymmetry": 0.0, "Vzz_axis": "along c", "isotope": "14N", "quadrupole_coupling_size_MHz": 0.0037, "highest_NQR_line_MHz": 0.0028}}}, "ground_state": {"method": "r²SCAN", "program": "dft", "energy_above_hull_meV_per_atom": 22, "magnetic_order": "none"}, "notes_on_the_results": {"notes": ["By Löwdin's projections, N's p orbital along the axis of Vzz holds 1.37 electrons, and the two across it 1.37 each on average. These counts move charge from anions to cations, so they compare only between sites with like neighbours, and to about 0.03 electron. In our tests an imbalance of under 0.2 electron followed the gradient poorly.", "The remaining notes are on the crystal's structure and ground state.", "In r²SCAN, a gap as narrow as this crystal's is often half the real one, or less.", "Spin–orbit coupling takes the ground state's density of states at the Fermi level from 0.00 to 0.02 per eV per atom."]}, "run_times": {"this_property": ["r²SCAN single point with electric field gradients (4 atoms, 500 k-points): 3 s on 4 vCPUs (AMD EPYC).", "r²SCAN single point (4 atoms, 500 k-points): 10 s on 4 vCPUs (Intel Xeon).", "Together these used 52 vCPU-seconds."]}}